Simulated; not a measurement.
{"formula": "ZnAlAsSe", "space_group": "R3m", "property": "point defect", "of": {"defect": "Dy on Zn's site"}, "method": {"name": "r²SCAN supercell at one k-point, searched from several starting structures in PBEsol, corrected for its size, and set against HSE06's band edges, with the 4f electrons of Dy held in the core, as many as Dy³⁺ has", "program": "VASP 6.6.1, with our DFT code for the band edges and the permittivity, and pydefect 0.10.1 for the correction", "known_error": "This sort of defect wasn't checked systematically, but donors' levels deeper than 0.1 eV were 0.4 eV from measured ones on average, and anion vacancies' 0.6 eV; any level at which the 4f shell of Dy gains or loses an electron is missing, and so is any charge that needs one; formation energies were 0.5 eV off for Schottky and Frenkel pairs, nearly all in halides, and a like calculation of neutral oxygen vacancies was 0.8 eV off."}, "notes": ["The 4f electrons of Dy are held in the core, so any band edge, level or trapping that they would bring is left out.", "This Dy has its usual valence at a charge of +1, so at −1 the last electrons may be trapped on the host's atoms beside it. Only the nearest neighbours are listed, so longer bonds may be left out. HSE06 often makes so wide a gap too narrow, by a few tenths of an eV or, in the widest, by over 2 eV, so levels may lie further from one edge or both than is given, and one just inside the true gap may be missed. The edges' error also passes into the formation energies of charged states, and of those with a shallow or localised carrier.", "The remaining notes are on the crystal's structure and ground state.", "The gap in r²SCAN is typically 20 to 30% too narrow, by our tests."], "caution": "Some of these results are doubtful; see the notes after them.", "values": {"host_band_gap_eV": 2.42, "stable_charges": [1, -1], "transition_levels": [{"charges": "+1/-1", "above_valence_band_eV": 2.22, "below_conduction_band_eV": 0.2}], "formation_energy_with_fermi_level_at_valence_band_top_eV": {"+1": 0.59, "-1": 5.03, "-2": 8.0}, "formation_energy_with_fermi_level_in_mid_gap_eV": 1.79, "growth_for_these_energies": {"favours_the_defect": "most", "chemical_potentials_from_elements_at_0_K_eV": {"Dy": -2.95, "Zn": 0.0}, "in_equilibrium_with": ["elemental Zn", "solid AlAs from the Materials Project", "solid Dy₂Se₃ (structure by analogy)"]}}, "structure": {"cell": {"a": 4.011, "c": 19.629}, "sites": [["Zn", "3a", 0, 0, 0], ["Al", "3a", 0, 0, 0.496], ["As", "3a", 0, 0, 0.1234], ["Se", "3a", 0, 0, 0.6205]], "relaxed_in": "r²SCAN", "starting_structure": "a calculated one, made by putting other elements into a structure from the Materials Project or the Crystallography Open Database and relaxing it with the learned potential PET-OMat"}, "ground_state": {"method": "r²SCAN", "program": "our DFT code", "energy_above_hull_meV_per_atom": 1, "magnetic_order": "none"}, "notes_on_the_results": {"notes": ["Charges from +1 to −3 were calculated, in a supercell of 48 atoms whose images lie 10.6 Å apart. There, at one mean-value k-point, away from Γ, VASP relaxed 18 defect structures with PBEsol, and then, with r²SCAN, the best at each charge that the defect held. A relaxation stops, often at its first step in the second functional, once it is predicted to gain under 4 meV more in the first or 8 meV in the second, and that gain is counted. One that runs out of steps may have up to 50 meV left. The size correction (after Kumagai and Oba) uses a static permittivity of 10.0.", "Aligned by the mean electrostatic potential, HSE06's valence-band top lies 0.25 eV below r²SCAN's, and its conduction-band bottom 0.17 eV above r²SCAN's, whose gap is 2.00 eV with the supercell's settings. Unless it is said below, a deep level stays put while those edges move, so its depth changes by that edge's shift.", "The level (+1/−1) takes more than one electron at once (negative U), and there the charge 0 lies 0.17 eV higher by a hydrogen-like estimate.", "At a charge of +1, it has 3 Se at 2.71 Å and 1 As at 2.72 Å, where Zn had 1 As at 2.42 Å and 3 Se at 2.49 Å. At a charge of −1, it has 3 Se at 2.69 to 2.81 Å, 1 As at 2.75 Å and 2 Zn at 2.93 to 3.16 Å, where Zn had 1 As at 2.42 Å and 3 Se at 2.49 Å, and lies 0.3 Å off the site, and one Zn atom has moved 1.1 Å towards the defect's site.", "These energies put the crystal 1 meV per atom above its competing phases of other formulas, which is within the functional's error, so it is taken as level with them, which narrows the chemical potentials' range or fixes them.", "With the Fermi level at the valence-band top, the formation energy is 11.13 eV at a charge of −3. By these runs that charge is never stable, and in a larger cell the defect may not keep it."]}, "run_times": {"this_property": ["Our DFT code, r²SCAN single point (4 atoms, 108 k-points): 3 s on 4 vCPUs (AMD EPYC 9R45).", "Our DFT code, HSE06 single point (4 atoms, 108 k-points): 9 s on 16 vCPUs (AMD EPYC).", "Our DFT code, r²SCAN single point with band energies (4 atoms, 196 k-points, bands at 4 k-points): 8 s on 4 vCPUs (AMD EPYC).", "Our DFT code, r²SCAN DFPT Γ-point phonons, permittivity and Born charges with their ground state (4 atoms, 196 k-points, further k-points of its own for the field's response): 57 s on 4 vCPUs (Intel Xeon 6975P-C).", "pydefect, finite-size charge corrections, 20 runs: 2 to 3 s each on 4 vCPUs (AMD EPYC), summing to 50 s.", "Its runs, timed or not, include those on the perfect crystal, and any on an element, but not those behind its hull of competing phases."]}}